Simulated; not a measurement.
{"formula": "MgSnO3", "space_group": "R3c", "property": "Pockels effect", "method": {"name": "r²SCAN perturbation theory for χ⁽²⁾, the Raman tensors, the Born charges and the vibrations at Γ, in a clamped cell at 0 K and at low optical frequency", "program": "The DFT code, with our own scripts for combining those by Veithen, Gonze and Ghosez's formula", "known_error": "In our tests on ten bulk crystals with gaps over 1.5 eV in r²SCAN, a main entry was typically 16% from the measured one and 0.6 to 1.3 times it, but three or four times off against films of AlN and GaN, and other entries were rougher."}, "notes": ["r is in Voigt's notation, with x along a and z along c. Symmetry gives the entries that aren't listed, and all change sign in the inverted crystal.", "Each largest value is over all polarisations of the light and directions of the field. The field's sense, which isn't given, is the one that makes r positive, and its parts' signs follow that.", "A field E changes the refractive index n by −n³rE/2.", "Where a cation has a lone pair, as Pb, Bi and Sn can, r²SCAN can greatly overstate the polar distortion, as it did in PbTiO₃ and Sn₂P₂S₆.", "The values leave out spin–orbit coupling.", "The remaining notes are on the crystal's structure and ground state.", "The gap in r²SCAN is typically 20 to 30% too narrow, by our tests."], "structure": {"cell": {"a": 5.239, "c": 14.04}, "sites": [["Mg", "6a", 0, 0, 0], ["Sn", "6a", 0, 0, 0.209], ["O", "18b", 0.0355, 0.3634, 0.2741]], "relaxed_in": "r²SCAN", "starting_structure": "a calculated one from the Alexandria database"}, "values": {"largest_r_pm_per_V": 2.38, "largest_n3r_pm_per_V": 17.3, "largest_n3r_over_the_permittivity_along_the_field_pm_per_V": 1.42, "of_the_largest_r": {"light_polarised": "along a", "field": "at θ = 13° from z and φ = −90° from x", "electrons_part_pm_per_V": 0.03, "ions_part_pm_per_V": 2.36, "clamped_permittivity_along_the_field": 12.2, "vibrations_that_give_most": [{"frequency_cm-1": 308, "part_pm_per_V": 1.81, "kinetic_energy": "58% on Mg and 42% on O"}, {"frequency_cm-1": 263, "part_pm_per_V": 1.64, "kinetic_energy": "44% on O, 34% on Sn and 22% on Mg"}, {"frequency_cm-1": 459, "part_pm_per_V": -0.58, "kinetic_energy": "93% on O"}]}, "of_the_largest_n3r_over_the_permittivity": {"light_polarised": "along a", "field": "at θ = 21° from z and φ = −90° from x", "refractive_index": 1.937, "r_pm_per_V": 2.35, "electrons_part_pm_per_V": 0.09, "ions_part_pm_per_V": 2.26, "clamped_permittivity_along_the_field": 12.0, "vibrations_that_give_most": [{"frequency_cm-1": 308, "part_pm_per_V": 1.73, "kinetic_energy": "58% on Mg and 42% on O"}, {"frequency_cm-1": 263, "part_pm_per_V": 1.56, "kinetic_energy": "44% on O, 34% on Sn and 22% on Mg"}]}, "r_pm_per_V": {"r13": -2.32, "r22": -0.53, "r33": -0.13, "r51": 0.01}, "electrons_parts_pm_per_V": {"r13": 0.07, "r22": -0.44, "r33": 1.07, "r51": 0.07}, "ions_parts_pm_per_V": {"r13": -2.4, "r22": -0.08, "r33": -1.2, "r51": -0.06}, "refractive_indices_for_light_polarised": {"across c": 1.937, "along c": 1.931}}, "ground_state": {"method": "r²SCAN", "program": "dft", "energy_above_hull_meV_per_atom": 6, "magnetic_order": "none"}, "notes_on_the_results": {"notes": ["The electrons' response keeps r²SCAN's own gap, which is about 3.2 eV on its k-mesh, though a mesh can miss the band edges. The cell is clamped, as above its acoustic resonances, so the part that a piezoelectric strain adds is left out.", "The product n³r is largest for about the same light and field as r."]}, "run_times": {"this_property": ["r²SCAN DFPT Raman tensors and χ⁽²⁾ with their ground state (10 atoms, 3×3×3 k-mesh, 6×6×6 k-mesh for the field's response in a reduced basis): 4.2 min on 16 vCPUs (AMD EPYC).", "r²SCAN DFPT Γ-point phonons, permittivity and Born charges with their ground state (10 atoms, 108 k-points, 144-point k-mesh for the field's response in a reduced basis): 67 s on 16 vCPUs (AMD EPYC).", "Together these used 85 vCPU-minutes."]}}